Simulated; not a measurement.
{"formula": "KBi2", "space_group": "Fd-3m", "property": "Raman spectrum", "method": {"name": "harmonic modes at Γ, from force constants by displacements in r²SCAN+rVV10", "program": "The DFT code, with our own scripts for the modes and their symmetries", "known_error": "In our tests on 8 metals, half of 23 measured Raman lines were met within 2.1%, but three were 13 to 15% off."}, "notes": ["The lines' areas aren't calculated.", "The k-points can move a metal's low modes far: in our tests a denser mesh raised one by half in one metal, and made a large imaginary one real in another.", "The vibrations are calculated without spin–orbit coupling, which can shift them with such heavy atoms."], "caution": "Some of these results are doubtful; see the notes after them.", "structure": {"origin_choice": 2, "cell": {"a": 9.459}, "sites": [["K", "8a", 0.125, 0.125, 0.125], ["Bi", "16d", 0.5, 0.5, 0.5]], "relaxed_in": "r²SCAN+rVV10", "starting_structure": "a calculated one from the Materials Project"}, "values": {"lines_allowed_by_symmetry": 1, "strongest_line_cm-1": 99, "strongest_line_percent_of_area": null, "strongest_line_efficiency_1e-9_per_cm_per_sr": null, "total_efficiency_1e-9_per_cm_per_sr": null, "lines": [{"frequency_cm-1": 99, "symmetry": "T2g", "kinetic_energy_and_motion": "K 100%"}], "optical_modes_by_where_symmetry_allows_them": {"Raman": "T2g", "infrared": "2T1u", "neither Raman nor infrared": "A2u + Eu + T2u"}}, "ground_state": {"method": "r²SCAN+rVV10", "program": "dft", "energy_above_hull_meV_per_atom": 0, "magnetic_order": "none"}, "notes_on_the_results": {"notes": ["In r²SCAN+rVV10 the crystal has no gap, so any laser would be in resonance.", "A separate calculation of its harmonic spectrum, by frozen waves, found no imaginary mode at its own wavevectors.", "The remaining notes are on the crystal's structure and ground state.", "Learned potentials relaxed some other structures of this formula and put them higher, and DFT didn't calculate them, so one may still be lower."]}, "run_times": {"this_property": ["r²SCAN+rVV10 finite-difference Γ-point phonons with their ground state (6 atoms, 432 k-points): 69 s on 16 vCPUs (Intel Xeon)."]}}